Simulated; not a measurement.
{"formula": "TlCaCo2Br8", "space_group": "P-1", "property": "relaxed structure and formation energy", "method": {"name": "r²SCAN+U+rVV10 (U = 2.3 eV on Co)", "program": "our DFT code", "known_error": "On oxides and halides with a U in our tests, it missed measured formation enthalpies by 0.03 eV per atom and volumes by 2% on average. Its competing phases and elements may have used any of our builds. Put on one zero, their energies agreed within 0.13 meV per atom in nine of ten, but about one magnetic run in fifty ended in another state."}, "notes": ["A learned potential took the relaxation's first steps, and DFT finished it. No distortion of lower symmetry was looked for, except any that an order of spins or orbitals brings, so the crystal may be unstable against one.", "The values with spin–orbit coupling rest on a further run, with no atom moved and the spins started along c. All the others leave it out. In our tests on six compounds, our DFT code and VASP differed by 0.01 eV per atom on average in the coupling's effect on the formation energy.", "The hull is built from a list of measured and predicted phases of these elements, in the same method. Most of those were relaxed by a learned potential and then loosely by DFT, which in a few left the potential's cell as it was.", "The energies of the metals with a U, and of O₂, F₂ and Cl₂, each have a shift that is fitted to measured formation enthalpies.", "A label such as Br1 counts that element's sites, in the structure's order.", "The formation energy is relative to hcp Tl, fcc Ca, Co's fitted energy and solid Br₂.", "Our list of phases has no other structure of this formula, so none was compared.", "Its gap is called direct or indirect in the zone of the magnetic cell, which is twice as large as the crystal's primitive cell and folds its bands.", "In our tests on five chlorides and bromides, the gap in r²SCAN with a U was up to 1.5 eV too narrow.", "r²SCAN+U+rVV10 can choose the wrong magnetic order, or give one to a crystal that really has none.", "With a U, an order of the d orbitals can distort a crystal far more than it really does."], "caution": "Some of these results are doubtful; see the notes after them.", "values": {"formation_energy_eV_per_atom": -0.979, "energy_above_hull_meV_per_atom": 117, "band_gap_eV": 0.17, "gap_is_direct": false, "least_direct_gap_eV": 0.19, "density_g_per_cm3": 4.51, "volume_Å3_per_atom": 30.7, "magnetic_order": "antiferromagnetic", "kind_of_order_is_decided_in_this_method": false, "net_moment_μB_per_formula_unit": 0.0, "formation_energy_with_spin_orbit_eV_per_atom": -0.961, "band_gap_with_spin_orbit_eV": 0.17, "dimensions_of_bonding": 3, "is_polar": false, "nearest_neighbours_Å": {"Co–Br": 2.39, "Ca–Br": 2.85, "Tl–Br": 3.43}, "neighbours": {"Tl": "10 Br at 3.43 to 3.95 Å [2 more Br at 4.33 Å]", "Ca": "6 Br (2 at 2.85, 2 at 2.90 and 2 at 2.92 Å) [CaBr₆ octahedron, angles 85 to 95°]", "Co": "4 Br (2 at 2.39 and 2 at 2.41 Å) [CoBr₄ tetrahedron, angles 104 to 114°]", "Br1 and Br2": "1 Co at 2.39 to 2.41 Å, 1 Ca at 2.90 to 2.92 Å and 1 Tl at 3.43 to 3.59 Å", "Br3": "1 Co at 2.41 Å and 2 Tl at 3.53 and 3.87 Å", "Br4": "1 Co at 2.39 Å, 1 Ca at 2.85 Å and 1 Tl at 3.95 Å"}, "lowest_mixture_of_other_formulas": [{"formula": "CoBr2", "space_group": "P-3m1", "share_of_atoms": 0.5, "formation_energy_eV_per_atom": -0.68}, {"formula": "TlCaBr3", "space_group": "Cmcm", "share_of_atoms": 0.208, "formation_energy_eV_per_atom": -1.785, "structure_is_from": "the Materials Project"}, {"formula": "TlBr3", "space_group": "C2/m", "share_of_atoms": 0.167, "formation_energy_eV_per_atom": -0.577, "structure_is_by_analogy": true}, {"formula": "CaBr2", "space_group": "R-3m", "share_of_atoms": 0.125, "formation_energy_eV_per_atom": -2.298, "structure_is_from": "Alexandria"}], "energy_above_that_mixture_meV_per_atom": 117}, "structure": {"cell": {"a": 6.709, "b": 6.714, "c": 9.912, "alpha": 92.86, "beta": 105.24, "gamma": 119}, "sites": [["Tl", "1a", 0, 0, 0], ["Ca", "1g", 0, 0.5, 0.5], ["Co", "2i", 0.4836, 0.2351, 0.7519], ["Br", "2i", 0.1041, 0.2148, 0.6862], ["Br", "2i", 0.2103, 0.4223, 0.2966], ["Br", "2i", 0.3964, 0.7341, 0.9933], ["Br", "2i", 0.4634, 0.8876, 0.6604]], "relaxed_in": "r²SCAN+U+rVV10 (U = 2.3 eV on Co)", "before_relaxation": {"source": "a calculated one from the Alexandria database", "space_group": "R-3", "cell": {"a": 6.822, "c": 29.579}, "sites": [["Tl", "3a", 0, 0, 0], ["Ca", "3b", 0, 0, 0.5], ["Co", "6c", 0, 0, 0.2504], ["Br", "6c", 0, 0, 0.3288], ["Br", "18f", 0.005, 0.3482, 0.5591]]}}, "notes_on_the_results": {"notes": ["The crystal's relaxation began in space group R-3 with 12 atoms in the primitive cell, and didn't keep that symmetry.", "Through its 10 Br, Tl shares edges with 2 Tl and 4 Co, and corners with 6 Ca and 2 Co. Through its 6 Br, Ca shares corners with 6 Tl and 6 Co. Through its 4 Br, Co shares edges with 2 Tl, and corners with 1 Tl and 3 Ca.", "The CaBr₂ in the mixture lies 7 meV per atom below a measured form, which is in space group Pnnm (COD 4031227).", "The magnetic order is undecided, since the lowest states are too close to rank with confidence.", "Occupations of the d shells' natural orbitals, out of 1 for each spin, with U = 2.3 eV on Co: Co, majority 1.00 × 5 and minority 0.99, 0.94, 0.14, 0.13, 0.12.", "The electrons with a U may settle in several states, and this is the lowest that a search found in this cell. The orbitals with a U have less symmetry than the starting structure, and the atoms were free to follow.", "Spin–orbit coupling changes the gap by at most a third, and on average narrows the direct gaps by under a third of the least one, so the bands are taken not to be inverted by it."]}, "run_times": {"relaxation_and_ground_state": ["The learned potential PET-OMat, first guess at the structure, which DFT may not use (12 atoms): 9 s on 4 vCPUs (AMD EPYC).", "Our DFT code, r²SCAN+U+rVV10 single point (12 atoms, 32 k-points, spin-polarised): 87 s on 4 vCPUs (Intel Xeon).", "Our DFT code, r²SCAN+U+rVV10 search for the lowest filling of the orbitals, 2 runs (12 atoms, spin-polarised, light settings): 6.8 min (12 k-points) and 8.8 min (16 k-points) on 4 vCPUs (Intel Xeon).", "Our DFT code, r²SCAN+U+rVV10 search for the lowest filling of the orbitals (24 atoms, 6 k-points, spin-polarised, light settings): 28 s on 16 vCPUs (Intel Xeon).", "Our DFT code, r²SCAN+U+rVV10 single point, 3 runs (12 atoms, spin-polarised): from 46 s to 1.7 min (both of those: 49 k-points, light settings) on 4 vCPUs (Intel Xeon), summing to 4.2 min.", "Our DFT code, r²SCAN+U+rVV10 single point, 34 runs: from 9 s (24 atoms, 36 k-points, spin-polarised, light settings) to 89 s (12 atoms, 98 k-points, spin-polarised, light settings) on 16 vCPUs, summing to 13 min.", "Our DFT code, r²SCAN+U+rVV10 relaxation, 9 runs (spin-polarised): from 20 s (12 atoms, 120 k-points, 2 steps) to 2.5 min (12 atoms, 320 k-points, 2 steps) on 16 vCPUs, summing to 15 min.", "Our DFT code, r²SCAN+U+rVV10 single point with band energies, 4 runs (24 atoms, spin-polarised): from 27 s (24 k-points, bands at 14 k-points) to 3.1 min (160 k-points, bands at 114 k-points) on 16 vCPUs, summing to 5.4 min.", "Our DFT code, r²SCAN+U+rVV10+SOC single point with band energies, 2 runs (24 atoms, 24 k-points): 39 s (bands at 14 k-points) and 50 s (with a search for the band edges over many further k-points) on 16 vCPUs (AMD EPYC).", "Together these used 11 vCPU-hours."]}}